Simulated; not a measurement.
{"formula": "La2Au3Zn", "space_group": "Fmmm", "property": "Mössbauer parameters", "of": {"nucleus": "197Au"}, "method": {"name": "r²SCAN", "program": "dft", "known_error": "Those of linear gold(I) were 11 to 38% too small, and those of square-planar gold(III) up to 1.9 mm/s off, most of all where the measured one is near zero."}, "notes": ["Spin–orbit coupling is left out, which can move the gradients at and beside Au. In our tests it moved some heavy elements' by next to nothing, and Bi's in Bi₂Se₃ by over half.", "The line was fitted to shifts from −1.47 to +2.45 mm/s, so one outside that range may be further off."], "structure": {"cell": {"a": 7.584, "b": 9.334, "c": 16.162}, "sites": [["La", "8f", 0.25, 0.25, 0.25], ["La", "8g", 0.2437, 0, 0], ["Au", "8i", 0, 0, 0.1729], ["Au", "16m", 0, 0.2386, 0.4136], ["Zn", "8i", 0, 0, 0.3334]], "relaxed_in": "r²SCAN", "starting_structure": "a calculated one from the Open Quantum Materials Database"}, "values": {"sites": {"Au1": {"isomer_shift_mm_per_s": null, "quadrupole_splitting_mm_per_s": 3.61, "Vzz_1e21_V_per_m2": 33.9, "asymmetry": 0.15, "Vzz_axis": "along a"}, "Au2": {"isomer_shift_mm_per_s": null, "quadrupole_splitting_mm_per_s": 3.96, "Vzz_1e21_V_per_m2": 37.1, "asymmetry": 0.16, "Vzz_axis": "along a"}}}, "ground_state": {"method": "r²SCAN", "program": "dft", "energy_above_hull_meV_per_atom": 0, "magnetic_order": "none"}, "notes_on_the_results": {"notes": ["The parameters are for atoms at rest. Velocities are for the γ ray of 77.3 keV. The splitting has the sign of eQVzz, for the ground level's tabulated quadrupole moment Q of +547 mb (Stone, IAEA, INDC(NDS)-0833, 2021). A site's number counts its element's sites in the structure's order.", "At Au1 the isomer shift comes out as +5.41 mm/s.", "At Au2 the isomer shift comes out as +5.43 mm/s.", "By Löwdin's projections in the DFT code, Au1's d orbitals hold 9.64 electrons, and dxy + dx²−y² − (dxz + dyz)/2 − dz² is −0.02, with z along the axis of Vzz; Au2's d orbitals hold 9.65 electrons, and dxy + dx²−y² − (dxz + dyz)/2 − dz² is −0.02, with z along the axis of Vzz. These counts move charge from anions to cations, so they compare only between sites with like neighbours, and to about 0.03 electron. A positive imbalance makes Vzz more positive, but uneven p orbitals, which aren't counted, often outweigh it.", "The isomer shift is against a source in Pt, from the density at the nucleus by a straight line that is fitted to the measured shifts of 12 sites. It misses those by nearly a fifth of their range, so the shift isn't given as a value."]}, "run_times": {"this_property": ["r²SCAN single point with electric field gradients (12 atoms, 720 k-points): 7.3 min on 4 vCPUs (Intel Xeon).", "r²SCAN single point with electric field gradients on a coarser k-mesh as a check (12 atoms, 297 k-points): 58 s on 4 vCPUs (Intel Xeon).", "r²SCAN single point (12 atoms, 297 k-points): 55 s on 4 vCPUs (AMD EPYC).", "Together these used 37 vCPU-minutes."]}}